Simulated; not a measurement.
{"material": "amorphous Ca₀.₇Si₀.₃O₁.₃ on 4H-SiC", "family": "amorphous insulators on GaN and silicon carbide", "design": {"channel": "4H-SiC", "host": "Ca", "guest": "Si", "share": 0.3, "nitrogen": 0}, "what": "one periodic stack of amorphous Ca₀.₇Si₀.₃O₁.₃ and 4H-SiC(0001), with two interfaces", "formula": "Ca32C120H24O72Si134", "method": "Quenched from the melt with the learned potential PET-MAD, and partly relaxed in r²SCAN with the channel's inner planes held. The barriers use this stack's line-up, HSE06 edges for the channel, and dielectric-dependent PBE0 edges for the vibrating glass. The channel is two mirrored halves, whose backs are capped with hydrogen and face each other across a gap.", "check_against_measurements": {"summary": "Barriers for holes were compared with 18 photoemission values from three groups, mostly of simple oxides on GaN. A change of insulator within one group's values was 0.63 eV off, against 1.03 eV for predicting no change, but among the metal oxides alone it was hardly better than predicting no change. Barriers for electrons failed the same check (1.6 eV off, no better than no change), and oxynitrides, the interface's own dipole and the other properties are unchecked.", "properties": {"barrier for holes": {"bar": "missed, with an error in a change of 0.63 eV, where 0.5 was allowed and predicting no change gives 1.03", "least_change_taken_as_resolved": "0.65 eV"}}, "failed": {"barrier for electrons": "an error in a change of 1.63 eV, against a bar of 0.50 and 1.60 for predicting no change"}}, "known_limit": "Against 12 measured cases on GaN and SiC, ten of this method's conduction edges were within about 0.8 eV, as often high as low. MgO's was about 3 eV too low, and that of an oxide of Al and Ti 1.5 eV too high. So a change in the barrier for electrons between insulators was no better than predicting none.", "caveats": ["By our own rule, a cell is partly crystallised if its cations' strongest Bragg peak is over half a perfect crystal's. Glassy ones have 0.15 to 0.4 of it, and some lie between.", "The hybrid's gaps of these glasses can miss those of real films by about 2 eV either way. Silica's is 9.9 eV against a measured 8.9 (Afanas'ev and Stesmans, 2000), and MgO's barriers on GaN are 2.3 eV for holes and 0.1 for electrons, against a measured 1.2 and 2.8 (Supardan and colleagues, 2019)."], "quench_ps": 14.1, "partly_crystallised": false, "strongest_bragg_peak_of_the_cations": 0.225, "barriers_ev": {"electrons": 0.799, "holes": 2.404}, "r2scan_gap_at_one_k_point_ev": 2.714, "largest_force_left_ev_angstrom": 0.078, "structure_from_learned_potential": {"lattice_angstrom": [[9.228, 5.328, 0.0], [-9.228, 5.328, 0.0], [0.0, 0.0, 47.575]], "sites_fractional": [["Si", 0.9962, 0.4981, 0.5738], ["Si", 0.1711, 0.8396, 0.577], ["Si", 0.0045, 0.002, 0.5727], ["Si", 0.1669, 0.3343, 0.5758], ["Si", 0.3243, 0.6574, 0.5776], ["Si", 0.3364, 0.1736, 0.5755], ["Si", 0.5067, 0.5081, 0.5762], ["Si", 0.6732, 0.8366, 0.5748], ["Si", 0.5025, 0.0049, 0.5787], ["Si", 0.6684, 0.3374, 0.5775], ["Si", 0.8397, 0.6706, 0.5792], ["Si", 0.8371, 0.1667, 0.5747], ["C", 0.1673, 0.6693, 0.5633], ["C", 0.3381, 0.0047, 0.5636], ["C", 0.1688, 0.1703, 0.562], ["C", 0.3341, 0.5003, 0.563], ["C", 0.4981, 0.8315, 0.5661], ["C", 0.5034, 0.3385, 0.5629], ["C", 0.6741, 0.672, 0.5631], ["C", 0.8357, 0.0016, 0.5611], ["C", 0.6691, 0.168, 0.5641], ["C", 0.8318, 0.503, 0.5628], ["C", 0.0035, 0.8344, 0.5629], ["C", 0.0011, 0.3324, 0.5619], ["Si", 0.1671, 0.6675, 0.5234], ["Si", 0.3345, 0.0008, 0.5236], ["Si", 0.1674, 0.1678, 0.5226], ["Si", 0.3333, 0.5, 0.5233], ["Si", 0.4988, 0.8326, 0.5241], ["Si", 0.501, 0.3345, 0.5234], ["Si", 0.6686, 0.6674, 0.5234], ["Si", 0.8334, 0.0001, 0.5221], ["Si", 0.6666, 0.167, 0.5237], ["Si", 0.8322, 0.5009, 0.5234], ["Si", 0.0002, 0.8324, 0.5232], ["Si", 1.0, 0.3327, 0.5226], ["C", 0.1667, 0.5, 0.51], ["C", 0.3333, 0.8333, 0.51], ["C", 0.1667, 1.0, 0.51], ["C", 0.3333, 0.3333, 0.51], ["C", 0.5, 0.6667, 0.51], ["C", 0.5, 0.1667, 0.51], ["C", 0.6667, 0.5, 0.51], ["C", 0.8333, 0.8333, 0.51], ["C", 0.6667, 1.0, 0.51], ["C", 0.8333, 0.3333, 0.51], ["C", 0.0, 0.6667, 0.51], ["C", 0.0, 0.1667, 0.51], ["Si", 0.1667, 0.5, 0.4702], ["Si", 0.3333, 0.8333, 0.4702], ["Si", 0.1667, 1.0, 0.4702], ["Si", 0.3333, 0.3333, 0.4702], ["Si", 0.5, 0.6667, 0.4702], ["Si", 0.5, 0.1667, 0.4702], ["Si", 0.6667, 0.5, 0.4702], ["Si", 0.8333, 0.8333, 0.4702], ["Si", 0.6667, 1.0, 0.4702], ["Si", 0.8333, 0.3333, 0.4702], ["Si", 0.0, 0.6667, 0.4702], ["Si", 0.0, 0.1667, 0.4702], ["C", 0.1667, 0.6667, 0.4569], ["C", 0.3333, 0.0, 0.4569], ["C", 0.1667, 0.1667, 0.4569], ["C", 0.3333, 0.5, 0.4569], ["C", 0.5, 0.8333, 0.4569], ["C", 0.5, 0.3333, 0.4569], ["C", 0.6667, 0.6667, 0.4569], ["C", 0.8333, 0.0, 0.4569], ["C", 0.6667, 0.1667, 0.4569], ["C", 0.8333, 0.5, 0.4569], ["C", 0.0, 0.8333, 0.4569], ["C", 0.0, 0.3333, 0.4569], ["Si", 0.1667, 0.6667, 0.4172], ["Si", 0.3333, 0.0, 0.4172], ["Si", 0.1667, 0.1667, 0.4172], ["Si", 0.3333, 0.5, 0.4172], ["Si", 0.5, 0.8333, 0.4172], ["Si", 0.5, 0.3333, 0.4172], ["Si", 0.6667, 0.6667, 0.4172], ["Si", 0.8333, 0.0, 0.4172], ["Si", 0.6667, 0.1667, 0.4172], ["Si", 0.8333, 0.5, 0.4172], ["Si", 0.0, 0.8333, 0.4172], ["Si", 0.0, 0.3333, 0.4172], ["C", 1.0, 0.5, 0.4041], ["C", 0.1667, 0.8333, 0.4041], ["C", 0.0, 0.0, 0.4041], ["C", 0.1667, 0.3333, 0.4041], ["C", 0.3333, 0.6667, 0.4041], ["C", 0.3333, 0.1667, 0.4041], ["C", 0.5, 0.5, 0.4041], ["C", 0.6667, 0.8333, 0.4041], ["C", 0.5, 1.0, 0.4041], ["C", 0.6667, 0.3333, 0.4041], ["C", 0.8333, 0.6667, 0.4041], ["C", 0.8333, 0.1667, 0.4041], ["Si", 1.0, 0.5, 0.3643], ["Si", 0.1667, 0.8333, 0.3643], ["Si", 0.0, 0.0, 0.3643], ["Si", 0.1667, 0.3333, 0.3643], ["Si", 0.3333, 0.6667, 0.3643], ["Si", 0.3333, 0.1667, 0.3643], ["Si", 0.5, 0.5, 0.3643], ["Si", 0.6667, 0.8333, 0.3643], ["Si", 0.5, 1.0, 0.3643], ["Si", 0.6667, 0.3333, 0.3643], ["Si", 0.8333, 0.6667, 0.3643], ["Si", 0.8333, 0.1667, 0.3643], ["C", 0.1667, 0.6667, 0.3511], ["C", 0.3333, 0.0, 0.3511], ["C", 0.1667, 0.1667, 0.3511], ["C", 0.3333, 0.5, 0.3511], ["C", 0.5, 0.8333, 0.3511], ["C", 0.5, 0.3333, 0.3511], ["C", 0.6667, 0.6667, 0.3511], ["C", 0.8333, 0.0, 0.3511], ["C", 0.6667, 0.1667, 0.3511], ["C", 0.8333, 0.5, 0.3511], ["C", 0.0, 0.8333, 0.3511], ["C", 0.0, 0.3333, 0.3511], ["H", 0.1667, 0.6667, 0.3286], ["H", 0.3333, 0.0, 0.3286], ["H", 0.1667, 0.1667, 0.3286], ["H", 0.3333, 0.5, 0.3286], ["H", 0.5, 0.8333, 0.3286], ["H", 0.5, 0.3333, 0.3286], ["H", 0.6667, 0.6667, 0.3286], ["H", 0.8333, 0.0, 0.3286], ["H", 0.6667, 0.1667, 0.3286], ["H", 0.8333, 0.5, 0.3286], ["H", 0.0, 0.8333, 0.3286], ["H", 0.0, 0.3333, 0.3286], ["Si", 1.0, 0.5019, 0.0017], ["Si", 0.1642, 0.834, 0.9991], ["Si", 0.9973, 0.9984, 0.0018], ["Si", 0.1647, 0.339, 0.0007], ["Si", 0.3315, 0.6681, 0.0014], ["Si", 0.3314, 0.1673, 0.9979], ["Si", 0.4982, 0.499, 0.9984], ["Si", 0.6698, 0.8346, 0.0004], ["Si", 0.5001, 0.0025, 0.997], ["Si", 0.6679, 0.3346, 0.999], ["Si", 0.8338, 0.6691, 0.0004], ["Si", 0.8349, 0.1669, 0.9985], ["C", 0.1663, 0.6685, 0.0142], ["C", 0.3336, 0.0014, 0.0119], ["C", 0.1648, 0.1695, 0.0119], ["C", 0.334, 0.5015, 0.0132], ["C", 0.5012, 0.8355, 0.0115], ["C", 0.4988, 0.3337, 0.0122], ["C", 0.6648, 0.6653, 0.0128], ["C", 0.8326, 0.0005, 0.014], ["C", 0.6666, 0.1662, 0.012], ["C", 0.8338, 0.5029, 0.0128], ["C", 0.999, 0.8335, 0.0141], ["C", 0.9983, 0.3343, 0.0138], ["Si", 0.1666, 0.6672, 0.0533], ["Si", 0.3341, 0.0007, 0.052], ["Si", 0.1666, 0.1673, 0.0526], ["Si", 0.3336, 0.5, 0.053], ["Si", 0.5004, 0.8344, 0.0524], ["Si", 0.4996, 0.3331, 0.0522], ["Si", 0.6661, 0.6661, 0.0528], ["Si", 0.8329, 0.0001, 0.0532], ["Si", 0.6661, 0.1661, 0.052], ["Si", 0.8333, 0.5006, 0.0529], ["Si", 0.9999, 0.8331, 0.0533], ["Si", 0.9994, 0.3331, 0.0532], ["C", 0.1667, 0.5, 0.066], ["C", 0.3333, 0.8333, 0.066], ["C", 0.1667, 1.0, 0.066], ["C", 0.3333, 0.3333, 0.066], ["C", 0.5, 0.6667, 0.066], ["C", 0.5, 0.1667, 0.066], ["C", 0.6667, 0.5, 0.066], ["C", 0.8333, 0.8333, 0.066], ["C", 0.6667, 1.0, 0.066], ["C", 0.8333, 0.3333, 0.066], ["C", 0.0, 0.6667, 0.066], ["C", 0.0, 0.1667, 0.066], ["Si", 0.1667, 0.5, 0.1058], ["Si", 0.3333, 0.8333, 0.1058], ["Si", 0.1667, 1.0, 0.1058], ["Si", 0.3333, 0.3333, 0.1058], ["Si", 0.5, 0.6667, 0.1058], ["Si", 0.5, 0.1667, 0.1058], ["Si", 0.6667, 0.5, 0.1058], ["Si", 0.8333, 0.8333, 0.1058], ["Si", 0.6667, 1.0, 0.1058], ["Si", 0.8333, 0.3333, 0.1058], ["Si", 0.0, 0.6667, 0.1058], ["Si", 0.0, 0.1667, 0.1058], ["C", 0.1667, 0.6667, 0.1191], ["C", 0.3333, 0.0, 0.1191], ["C", 0.1667, 0.1667, 0.1191], ["C", 0.3333, 0.5, 0.1191], ["C", 0.5, 0.8333, 0.1191], ["C", 0.5, 0.3333, 0.1191], ["C", 0.6667, 0.6667, 0.1191], ["C", 0.8333, 0.0, 0.1191], ["C", 0.6667, 0.1667, 0.1191], ["C", 0.8333, 0.5, 0.1191], ["C", 0.0, 0.8333, 0.1191], ["C", 0.0, 0.3333, 0.1191], ["Si", 0.1667, 0.6667, 0.1588], ["Si", 0.3333, 0.0, 0.1588], ["Si", 0.1667, 0.1667, 0.1588], ["Si", 0.3333, 0.5, 0.1588], ["Si", 0.5, 0.8333, 0.1588], ["Si", 0.5, 0.3333, 0.1588], ["Si", 0.6667, 0.6667, 0.1588], ["Si", 0.8333, 0.0, 0.1588], ["Si", 0.6667, 0.1667, 0.1588], ["Si", 0.8333, 0.5, 0.1588], ["Si", 0.0, 0.8333, 0.1588], ["Si", 0.0, 0.3333, 0.1588], ["C", 1.0, 0.5, 0.1719], ["C", 0.1667, 0.8333, 0.1719], ["C", 0.0, 0.0, 0.1719], ["C", 0.1667, 0.3333, 0.1719], ["C", 0.3333, 0.6667, 0.1719], ["C", 0.3333, 0.1667, 0.1719], ["C", 0.5, 0.5, 0.1719], ["C", 0.6667, 0.8333, 0.1719], ["C", 0.5, 1.0, 0.1719], ["C", 0.6667, 0.3333, 0.1719], ["C", 0.8333, 0.6667, 0.1719], ["C", 0.8333, 0.1667, 0.1719], ["Si", 1.0, 0.5, 0.2117], ["Si", 0.1667, 0.8333, 0.2117], ["Si", 0.0, 0.0, 0.2117], ["Si", 0.1667, 0.3333, 0.2117], ["Si", 0.3333, 0.6667, 0.2117], ["Si", 0.3333, 0.1667, 0.2117], ["Si", 0.5, 0.5, 0.2117], ["Si", 0.6667, 0.8333, 0.2117], ["Si", 0.5, 1.0, 0.2117], ["Si", 0.6667, 0.3333, 0.2117], ["Si", 0.8333, 0.6667, 0.2117], ["Si", 0.8333, 0.1667, 0.2117], ["C", 0.1667, 0.6667, 0.225], ["C", 0.3333, 0.0, 0.225], ["C", 0.1667, 0.1667, 0.225], ["C", 0.3333, 0.5, 0.225], ["C", 0.5, 0.8333, 0.225], ["C", 0.5, 0.3333, 0.225], ["C", 0.6667, 0.6667, 0.225], ["C", 0.8333, 0.0, 0.225], ["C", 0.6667, 0.1667, 0.225], ["C", 0.8333, 0.5, 0.225], ["C", 0.0, 0.8333, 0.225], ["C", 0.0, 0.3333, 0.225], ["H", 0.1667, 0.6667, 0.2474], ["H", 0.3333, 0.0, 0.2474], ["H", 0.1667, 0.1667, 0.2474], ["H", 0.3333, 0.5, 0.2474], ["H", 0.5, 0.8333, 0.2474], ["H", 0.5, 0.3333, 0.2474], ["H", 0.6667, 0.6667, 0.2474], ["H", 0.8333, 0.0, 0.2474], ["H", 0.6667, 0.1667, 0.2474], ["H", 0.8333, 0.5, 0.2474], ["H", 0.0, 0.8333, 0.2474], ["H", 0.0, 0.3333, 0.2474], ["Ca", 0.4927, 0.5405, 0.8105], ["Ca", 0.4215, 0.5498, 0.6987], ["O", 0.6966, 0.8387, 0.9655], ["Ca", 0.8079, 0.6988, 0.6618], ["O", 0.8068, 0.0267, 0.7299], ["O", 0.1669, 0.5496, 0.9209], ["O", 0.8447, 0.5089, 0.6698], ["O", 0.7099, 0.2243, 0.9133], ["Si", 0.2167, 0.4681, 0.6342], ["Si", 0.8117, 0.7348, 0.8295], ["O", 0.6657, 0.1461, 0.662], ["O", 0.5414, 0.6289, 0.7501], ["O", 0.236, 0.0382, 0.8421], ["O", 0.3956, 0.084, 0.6594], ["O", 0.2785, 0.5603, 0.801], ["O", 0.6281, 0.7167, 0.6775], ["Ca", 0.6959, 0.0209, 0.934], ["O", 0.8462, 0.145, 0.6102], ["O", 0.5422, 0.4075, 0.7203], ["O", 0.8789, 0.2942, 0.8679], ["Ca", 0.6414, 0.8886, 0.8354], ["O", 0.8283, 0.8513, 0.8545], ["O", 0.58, 0.1382, 0.7979], ["Si", 0.4883, 0.4928, 0.9294], ["Ca", 0.5075, 0.2013, 0.9362], ["O", 0.307, 0.3843, 0.7442], ["O", 0.4905, 0.504, 0.9639], ["O", 0.511, 0.6372, 0.9131], ["O", 0.9626, 0.7389, 0.8238], ["O", 0.5916, 0.2275, 0.8639], ["Ca", 0.3139, 0.6405, 0.7557], ["O", 0.2005, 0.7921, 0.7569], ["Ca", 0.3402, 0.2164, 0.8805], ["O", 0.3275, 0.1835, 0.6092], ["Si", 0.2427, 0.167, 0.8215], ["Ca", 0.1708, 0.8688, 0.8021], ["O", 0.6544, 0.0216, 0.8752], ["O", 0.383, 0.317, 0.8333], ["O", 0.6055, 0.1085, 0.7281], ["O", 0.2965, 0.6227, 0.613], ["O", 0.5279, 0.3972, 0.7768], ["Ca", 0.1813, 0.0252, 0.638], ["O", 0.0989, 0.4753, 0.6546], ["O", 0.0146, 0.5022, 0.9666], ["O", 0.6633, 0.3332, 0.6115], ["O", 0.824, 0.2141, 0.7679], ["Si", 0.8559, 0.0041, 0.6224], ["O", 0.4999, 0.9971, 0.962], ["Ca", 0.8422, 0.3295, 0.639], ["O", 0.0928, 0.7795, 0.7049], ["Si", 0.3009, 0.6534, 0.8301], ["O", 0.8337, 0.6875, 0.965], ["O", 0.1604, 0.3377, 0.6108], ["O", 0.8563, 0.6811, 0.6135], ["Si", 0.7526, 0.199, 0.7996], ["Ca", 0.9277, 0.532, 0.8545], ["O", 0.3084, 0.6536, 0.9666], ["O", 0.3152, 0.996, 0.9011], ["Ca", 0.7155, 0.6623, 0.8894], ["Ca", 0.9379, 0.1061, 0.8611], ["Ca", 0.294, 0.8321, 0.9349], ["O", 0.849, 0.1605, 0.9651], ["O", 0.4407, 0.6615, 0.8464], ["Si", 0.484, 0.4521, 0.7484], ["Si", 0.7783, 0.1628, 0.7353], ["O", 0.9826, 0.9781, 0.9668], ["O", 0.293, 0.6557, 0.7106], ["O", 0.609, 0.4538, 0.918], ["O", 0.1648, 0.3674, 0.9653], ["O", 0.997, 0.0086, 0.6076], ["O", 0.1034, 0.1222, 0.8909], ["O", 0.1031, 0.1891, 0.8233], ["O", 0.3419, 0.4693, 0.6538], ["O", 0.3216, 0.17, 0.9641], ["Ca", 0.3001, 0.5279, 0.8878], ["O", 0.5078, 0.0099, 0.6134], ["Ca", 0.1458, 0.1415, 0.7506], ["Si", 0.1286, 0.8621, 0.7357], ["O", 0.6952, 0.5702, 0.8408], ["Ca", 0.1405, 0.1731, 0.9372], ["Ca", 0.4142, 0.9889, 0.8601], ["O", 0.3349, 0.3641, 0.916], ["Ca", 0.0478, 0.534, 0.6993], ["O", 0.3359, 0.8174, 0.8247], ["Ca", 0.0485, 0.3613, 0.8167], ["Ca", 0.8369, 0.4833, 0.9307], ["Ca", 0.4907, 0.3505, 0.6358], ["Ca", 0.7705, 0.8243, 0.7578], ["O", 0.4718, 0.88, 0.6625], ["O", 0.2583, 0.1162, 0.7895], ["O", 0.7052, 0.863, 0.61], ["Ca", 0.0572, 0.8918, 0.8861], ["O", 0.8776, 0.987, 0.6548], ["Si", 0.1626, 0.5126, 0.9531], ["O", 0.8345, 0.3655, 0.8118], ["O", 0.5193, 0.5314, 0.6097], ["Si", 0.8412, 0.8357, 0.9524], ["Si", 0.7137, 0.1985, 0.8796], ["Ca", 0.5107, 0.7096, 0.6382], ["Ca", 0.4622, 0.1571, 0.7603], ["O", 0.0007, 0.8808, 0.7506], ["O", 0.8718, 0.3052, 0.7155], ["Ca", 0.7034, 0.9586, 0.6856], ["O", 0.2631, 0.031, 0.7298], ["O", 0.7245, 0.7648, 0.804], ["Ca", 0.0468, 0.6501, 0.6356], ["O", 0.1568, 0.5527, 0.8488], ["O", 0.1507, 0.8236, 0.9657], ["O", 0.9869, 0.481, 0.6069], ["O", 0.8016, 0.102, 0.8173], ["O", 0.9204, 0.6448, 0.8925], ["Ca", 0.6073, 0.34, 0.8222], ["Si", 0.5085, 0.034, 0.6479], ["Ca", 0.675, 0.3164, 0.698], ["O", 0.6791, 0.3455, 0.9657], ["O", 0.1747, 0.8507, 0.6113], ["O", 0.8495, 0.8612, 0.9196], ["Ca", 0.3528, 0.8919, 0.7019]]}, "structure_after_r2scan": {"lattice_angstrom": [[9.228, 5.328, 0.0], [-9.228, 5.328, 0.0], [0.0, 0.0, 47.575]], "sites_fractional": [["Si", 0.9944, 0.4954, 0.5741], ["Si", 0.1692, 0.8374, 0.5769], ["Si", 0.0025, 0.0003, 0.5728], ["Si", 0.1658, 0.3328, 0.5757], ["Si", 0.3238, 0.6562, 0.5775], ["Si", 0.3355, 0.1714, 0.5759], ["Si", 0.5049, 0.5062, 0.5758], ["Si", 0.6717, 0.835, 0.5748], ["Si", 0.4999, 0.0017, 0.5787], ["Si", 0.6671, 0.3354, 0.5772], ["Si", 0.8383, 0.6686, 0.5795], ["Si", 0.8355, 0.1651, 0.5746], ["C", 0.1657, 0.6669, 0.5636], ["C", 0.3367, 0.0029, 0.5637], ["C", 0.1678, 0.1684, 0.5623], ["C", 0.3328, 0.4988, 0.5629], ["C", 0.497, 0.8301, 0.5661], ["C", 0.5019, 0.3366, 0.5629], ["C", 0.6728, 0.6705, 0.5631], ["C", 0.8344, 0.0002, 0.5612], ["C", 0.6672, 0.1656, 0.5642], ["C", 0.8311, 0.5014, 0.5628], ["C", 0.0019, 0.8332, 0.5629], ["C", 1.0, 0.3308, 0.5619], ["Si", 0.1668, 0.6671, 0.5235], ["Si", 0.3343, 0.0006, 0.5237], ["Si", 0.1673, 0.1675, 0.5228], ["Si", 0.3329, 0.4997, 0.5232], ["Si", 0.4985, 0.8321, 0.5241], ["Si", 0.5006, 0.3341, 0.5234], ["Si", 0.6687, 0.6672, 0.5234], ["Si", 0.8333, 0.9999, 0.5221], ["Si", 0.6664, 0.1666, 0.5237], ["Si", 0.8321, 0.5007, 0.5235], ["Si", 0.9998, 0.8321, 0.5233], ["Si", 0.9998, 0.3324, 0.5226], ["C", 0.1667, 0.5, 0.51], ["C", 0.3333, 0.8333, 0.51], ["C", 0.1667, 1.0, 0.51], ["C", 0.3333, 0.3333, 0.51], ["C", 0.5, 0.6667, 0.51], ["C", 0.5, 0.1667, 0.51], ["C", 0.6667, 0.5, 0.51], ["C", 0.8333, 0.8333, 0.51], ["C", 0.6667, 1.0, 0.51], ["C", 0.8333, 0.3333, 0.51], ["C", 0.0, 0.6667, 0.51], ["C", 0.0, 0.1667, 0.51], ["Si", 0.1667, 0.5, 0.4702], ["Si", 0.3333, 0.8333, 0.4702], ["Si", 0.1667, 1.0, 0.4702], ["Si", 0.3333, 0.3333, 0.4702], ["Si", 0.5, 0.6667, 0.4702], ["Si", 0.5, 0.1667, 0.4702], ["Si", 0.6667, 0.5, 0.4702], ["Si", 0.8333, 0.8333, 0.4702], ["Si", 0.6667, 1.0, 0.4702], ["Si", 0.8333, 0.3333, 0.4702], ["Si", 0.0, 0.6667, 0.4702], ["Si", 0.0, 0.1667, 0.4702], ["C", 0.1667, 0.6667, 0.4569], ["C", 0.3333, 0.0, 0.4569], ["C", 0.1667, 0.1667, 0.4569], ["C", 0.3333, 0.5, 0.4569], ["C", 0.5, 0.8333, 0.4569], ["C", 0.5, 0.3333, 0.4569], ["C", 0.6667, 0.6667, 0.4569], ["C", 0.8333, 0.0, 0.4569], ["C", 0.6667, 0.1667, 0.4569], ["C", 0.8333, 0.5, 0.4569], ["C", 0.0, 0.8333, 0.4569], ["C", 0.0, 0.3333, 0.4569], ["Si", 0.1667, 0.6667, 0.4172], ["Si", 0.3333, 0.0, 0.4172], ["Si", 0.1667, 0.1667, 0.4172], ["Si", 0.3333, 0.5, 0.4172], ["Si", 0.5, 0.8333, 0.4172], ["Si", 0.5, 0.3333, 0.4172], ["Si", 0.6667, 0.6667, 0.4172], ["Si", 0.8333, 0.0, 0.4172], ["Si", 0.6667, 0.1667, 0.4172], ["Si", 0.8333, 0.5, 0.4172], ["Si", 0.0, 0.8333, 0.4172], ["Si", 0.0, 0.3333, 0.4172], ["C", 1.0, 0.5, 0.4041], ["C", 0.1667, 0.8333, 0.4041], ["C", 0.0, 0.0, 0.4041], ["C", 0.1667, 0.3333, 0.4041], ["C", 0.3333, 0.6667, 0.4041], ["C", 0.3333, 0.1667, 0.4041], ["C", 0.5, 0.5, 0.4041], ["C", 0.6667, 0.8333, 0.4041], ["C", 0.5, 1.0, 0.4041], ["C", 0.6667, 0.3333, 0.4041], ["C", 0.8333, 0.6667, 0.4041], ["C", 0.8333, 0.1667, 0.4041], ["Si", 1.0, 0.5, 0.3643], ["Si", 0.1667, 0.8333, 0.3643], ["Si", 0.0, 0.0, 0.3643], ["Si", 0.1667, 0.3333, 0.3643], ["Si", 0.3333, 0.6667, 0.3643], ["Si", 0.3333, 0.1667, 0.3643], ["Si", 0.5, 0.5, 0.3643], ["Si", 0.6667, 0.8333, 0.3643], ["Si", 0.5, 1.0, 0.3643], ["Si", 0.6667, 0.3333, 0.3643], ["Si", 0.8333, 0.6667, 0.3643], ["Si", 0.8333, 0.1667, 0.3643], ["C", 0.1667, 0.6667, 0.3511], ["C", 0.3333, 0.0, 0.3511], ["C", 0.1667, 0.1667, 0.3511], ["C", 0.3333, 0.5, 0.3511], ["C", 0.5, 0.8333, 0.3511], ["C", 0.5, 0.3333, 0.3511], ["C", 0.6667, 0.6667, 0.3511], ["C", 0.8333, 0.0, 0.3511], ["C", 0.6667, 0.1667, 0.3511], ["C", 0.8333, 0.5, 0.3511], ["C", 0.0, 0.8333, 0.3511], ["C", 0.0, 0.3333, 0.3511], ["H", 0.1667, 0.6667, 0.3286], ["H", 0.3333, 0.0, 0.3286], ["H", 0.1667, 0.1667, 0.3286], ["H", 0.3333, 0.5, 0.3286], ["H", 0.5, 0.8333, 0.3286], ["H", 0.5, 0.3333, 0.3286], ["H", 0.6667, 0.6667, 0.3286], ["H", 0.8333, 0.0, 0.3286], ["H", 0.6667, 0.1667, 0.3286], ["H", 0.8333, 0.5, 0.3286], ["H", 0.0, 0.8333, 0.3286], ["H", 0.0, 0.3333, 0.3286], ["Si", 0.9995, 0.5001, 0.0019], ["Si", 0.1638, 0.8322, 0.9991], ["Si", 0.9961, 0.9958, 0.0017], ["Si", 0.1641, 0.3371, 0.001], ["Si", 0.3305, 0.6656, 0.0016], ["Si", 0.3315, 0.1654, 0.998], ["Si", 0.4974, 0.4971, 0.9986], ["Si", 0.669, 0.8325, 0.0007], ["Si", 0.5, 0.0006, 0.9976], ["Si", 0.6674, 0.3325, 0.9992], ["Si", 0.8329, 0.6668, 0.0007], ["Si", 0.8348, 0.1655, 0.9988], ["C", 0.1658, 0.6672, 0.0142], ["C", 0.3332, 0.9997, 0.012], ["C", 0.1641, 0.1674, 0.0117], ["C", 0.3337, 0.4997, 0.0133], ["C", 0.5005, 0.8332, 0.0116], ["C", 0.4986, 0.3323, 0.0122], ["C", 0.664, 0.6634, 0.0129], ["C", 0.8321, 0.9989, 0.014], ["C", 0.6665, 0.1648, 0.0122], ["C", 0.8333, 0.5011, 0.0128], ["C", 0.9988, 0.8319, 0.014], ["C", 0.9981, 0.3329, 0.0139], ["Si", 0.1664, 0.6671, 0.0533], ["Si", 0.3339, 0.0003, 0.052], ["Si", 0.1663, 0.1669, 0.0525], ["Si", 0.3335, 0.4997, 0.053], ["Si", 0.5003, 0.8339, 0.0525], ["Si", 0.4996, 0.3328, 0.0522], ["Si", 0.6659, 0.6656, 0.0528], ["Si", 0.8328, 0.9999, 0.0532], ["Si", 0.6661, 0.1658, 0.0521], ["Si", 0.8333, 0.5003, 0.0529], ["Si", 0.9998, 0.8328, 0.0532], ["Si", 0.9993, 0.3328, 0.0532], ["C", 0.1667, 0.5, 0.066], ["C", 0.3333, 0.8333, 0.066], ["C", 0.1667, 1.0, 0.066], ["C", 0.3333, 0.3333, 0.066], ["C", 0.5, 0.6667, 0.066], ["C", 0.5, 0.1667, 0.066], ["C", 0.6667, 0.5, 0.066], ["C", 0.8333, 0.8333, 0.066], ["C", 0.6667, 1.0, 0.066], ["C", 0.8333, 0.3333, 0.066], ["C", 0.0, 0.6667, 0.066], ["C", 0.0, 0.1667, 0.066], ["Si", 0.1667, 0.5, 0.1058], ["Si", 0.3333, 0.8333, 0.1058], ["Si", 0.1667, 1.0, 0.1058], ["Si", 0.3333, 0.3333, 0.1058], ["Si", 0.5, 0.6667, 0.1058], ["Si", 0.5, 0.1667, 0.1058], ["Si", 0.6667, 0.5, 0.1058], ["Si", 0.8333, 0.8333, 0.1058], ["Si", 0.6667, 1.0, 0.1058], ["Si", 0.8333, 0.3333, 0.1058], ["Si", 0.0, 0.6667, 0.1058], ["Si", 0.0, 0.1667, 0.1058], ["C", 0.1667, 0.6667, 0.1191], ["C", 0.3333, 0.0, 0.1191], ["C", 0.1667, 0.1667, 0.1191], ["C", 0.3333, 0.5, 0.1191], ["C", 0.5, 0.8333, 0.1191], ["C", 0.5, 0.3333, 0.1191], ["C", 0.6667, 0.6667, 0.1191], ["C", 0.8333, 0.0, 0.1191], ["C", 0.6667, 0.1667, 0.1191], ["C", 0.8333, 0.5, 0.1191], ["C", 0.0, 0.8333, 0.1191], ["C", 0.0, 0.3333, 0.1191], ["Si", 0.1667, 0.6667, 0.1588], ["Si", 0.3333, 0.0, 0.1588], ["Si", 0.1667, 0.1667, 0.1588], ["Si", 0.3333, 0.5, 0.1588], ["Si", 0.5, 0.8333, 0.1588], ["Si", 0.5, 0.3333, 0.1588], ["Si", 0.6667, 0.6667, 0.1588], ["Si", 0.8333, 0.0, 0.1588], ["Si", 0.6667, 0.1667, 0.1588], ["Si", 0.8333, 0.5, 0.1588], ["Si", 0.0, 0.8333, 0.1588], ["Si", 0.0, 0.3333, 0.1588], ["C", 1.0, 0.5, 0.1719], ["C", 0.1667, 0.8333, 0.1719], ["C", 0.0, 0.0, 0.1719], ["C", 0.1667, 0.3333, 0.1719], ["C", 0.3333, 0.6667, 0.1719], ["C", 0.3333, 0.1667, 0.1719], ["C", 0.5, 0.5, 0.1719], ["C", 0.6667, 0.8333, 0.1719], ["C", 0.5, 1.0, 0.1719], ["C", 0.6667, 0.3333, 0.1719], ["C", 0.8333, 0.6667, 0.1719], ["C", 0.8333, 0.1667, 0.1719], ["Si", 1.0, 0.5, 0.2117], ["Si", 0.1667, 0.8333, 0.2117], ["Si", 0.0, 0.0, 0.2117], ["Si", 0.1667, 0.3333, 0.2117], ["Si", 0.3333, 0.6667, 0.2117], ["Si", 0.3333, 0.1667, 0.2117], ["Si", 0.5, 0.5, 0.2117], ["Si", 0.6667, 0.8333, 0.2117], ["Si", 0.5, 1.0, 0.2117], ["Si", 0.6667, 0.3333, 0.2117], ["Si", 0.8333, 0.6667, 0.2117], ["Si", 0.8333, 0.1667, 0.2117], ["C", 0.1667, 0.6667, 0.225], ["C", 0.3333, 0.0, 0.225], ["C", 0.1667, 0.1667, 0.225], ["C", 0.3333, 0.5, 0.225], ["C", 0.5, 0.8333, 0.225], ["C", 0.5, 0.3333, 0.225], ["C", 0.6667, 0.6667, 0.225], ["C", 0.8333, 0.0, 0.225], ["C", 0.6667, 0.1667, 0.225], ["C", 0.8333, 0.5, 0.225], ["C", 0.0, 0.8333, 0.225], ["C", 0.0, 0.3333, 0.225], ["H", 0.1667, 0.6667, 0.2474], ["H", 0.3333, 0.0, 0.2474], ["H", 0.1667, 0.1667, 0.2474], ["H", 0.3333, 0.5, 0.2474], ["H", 0.5, 0.8333, 0.2474], ["H", 0.5, 0.3333, 0.2474], ["H", 0.6667, 0.6667, 0.2474], ["H", 0.8333, 0.0, 0.2474], ["H", 0.6667, 0.1667, 0.2474], ["H", 0.8333, 0.5, 0.2474], ["H", 0.0, 0.8333, 0.2474], ["H", 0.0, 0.3333, 0.2474], ["Ca", 0.4743, 0.5175, 0.8106], ["Ca", 0.4174, 0.5432, 0.6986], ["O", 0.6949, 0.8353, 0.9656], ["Ca", 0.8141, 0.6925, 0.6646], ["O", 0.7871, 0.0062, 0.731], ["O", 0.1638, 0.5432, 0.921], ["O", 0.8331, 0.4933, 0.6704], ["O", 0.7091, 0.2154, 0.9125], ["Si", 0.2159, 0.4664, 0.6338], ["Si", 0.796, 0.7132, 0.829], ["O", 0.6457, 0.142, 0.662], ["O", 0.5129, 0.6031, 0.7506], ["O", 0.2255, 0.0161, 0.8433], ["O", 0.3639, 0.0359, 0.6608], ["O", 0.2602, 0.5361, 0.8022], ["O", 0.6296, 0.7076, 0.6786], ["Ca", 0.6971, 0.0174, 0.9351], ["O", 0.843, 0.1428, 0.6102], ["O", 0.5223, 0.3892, 0.7202], ["O", 0.8772, 0.2766, 0.8672], ["Ca", 0.6336, 0.8734, 0.8346], ["O", 0.8143, 0.831, 0.8537], ["O", 0.5702, 0.1215, 0.7976], ["Si", 0.4841, 0.4845, 0.9297], ["Ca", 0.5084, 0.1952, 0.9368], ["O", 0.2831, 0.3534, 0.7452], ["O", 0.4884, 0.4989, 0.9641], ["O", 0.5071, 0.6285, 0.9132], ["O", 0.946, 0.7159, 0.8233], ["O", 0.5897, 0.2128, 0.8632], ["Ca", 0.2783, 0.6017, 0.7559], ["O", 0.1575, 0.7469, 0.7573], ["Ca", 0.3334, 0.2029, 0.8813], ["O", 0.3302, 0.1808, 0.6098], ["Si", 0.2282, 0.1432, 0.8229], ["Ca", 0.1546, 0.8431, 0.8021], ["O", 0.6522, 0.0074, 0.8752], ["O", 0.3716, 0.2942, 0.8335], ["O", 0.5943, 0.099, 0.7291], ["O", 0.2972, 0.6216, 0.6132], ["O", 0.51, 0.3755, 0.7766], ["Ca", 0.1751, 0.02, 0.6371], ["O", 0.0975, 0.4718, 0.6544], ["O", 0.0141, 0.4998, 0.9667], ["O", 0.6613, 0.3313, 0.6112], ["O", 0.8155, 0.205, 0.7675], ["Si", 0.8528, 0.0025, 0.6224], ["O", 0.5012, 0.9946, 0.9626], ["Ca", 0.8321, 0.3207, 0.6387], ["O", 0.0725, 0.7572, 0.7036], ["Si", 0.2885, 0.6364, 0.8304], ["O", 0.8317, 0.6833, 0.9652], ["O", 0.16, 0.3357, 0.6107], ["O", 0.8546, 0.6772, 0.6139], ["Si", 0.7438, 0.1846, 0.799], ["Ca", 0.9156, 0.5177, 0.8549], ["O", 0.3062, 0.6494, 0.9667], ["O", 0.3159, 0.9857, 0.9013], ["Ca", 0.71, 0.6517, 0.8897], ["Ca", 0.9261, 0.0783, 0.8642], ["Ca", 0.2993, 0.8274, 0.9359], ["O", 0.8493, 0.16, 0.9654], ["O", 0.4304, 0.6463, 0.8462], ["Si", 0.4604, 0.4273, 0.7485], ["Si", 0.7655, 0.1471, 0.7355], ["O", 0.9789, 0.9729, 0.9667], ["O", 0.2791, 0.6385, 0.7108], ["O", 0.6039, 0.4439, 0.9183], ["O", 0.1634, 0.3641, 0.9654], ["O", 0.9935, 0.0061, 0.6078], ["O", 0.0994, 0.1054, 0.8928], ["O", 0.0901, 0.1658, 0.827], ["O", 0.3401, 0.4661, 0.6537], ["O", 0.3231, 0.1669, 0.9641], ["Ca", 0.2957, 0.5193, 0.8883], ["O", 0.501, 0.0024, 0.6136], ["Ca", 0.1235, 0.1118, 0.7516], ["Si", 0.1037, 0.8305, 0.7354], ["O", 0.6805, 0.5502, 0.8411], ["Ca", 0.1397, 0.1679, 0.9385], ["Ca", 0.4088, 0.9745, 0.8599], ["O", 0.3306, 0.3562, 0.9162], ["Ca", 0.0346, 0.5143, 0.6986], ["O", 0.3259, 0.8008, 0.824], ["Ca", 0.0274, 0.3341, 0.8221], ["Ca", 0.8353, 0.4761, 0.9313], ["Ca", 0.4951, 0.3547, 0.6351], ["Ca", 0.7461, 0.7975, 0.7568], ["O", 0.4757, 0.867, 0.6624], ["O", 0.2363, 0.09, 0.7906], ["O", 0.7034, 0.8609, 0.61], ["Ca", 0.059, 0.8777, 0.8884], ["O", 0.8725, 0.9897, 0.655], ["Si", 0.1607, 0.5084, 0.9533], ["O", 0.8228, 0.349, 0.8123], ["O", 0.5164, 0.5279, 0.6093], ["Si", 0.8376, 0.8299, 0.9524], ["Si", 0.7111, 0.1842, 0.879], ["Ca", 0.515, 0.7015, 0.638], ["Ca", 0.4466, 0.1374, 0.7607], ["O", 0.9757, 0.8551, 0.7484], ["O", 0.8602, 0.2834, 0.7144], ["Ca", 0.6976, 0.9498, 0.6857], ["O", 0.2456, 0.9974, 0.7319], ["O", 0.7075, 0.7411, 0.8035], ["Ca", 0.0464, 0.6466, 0.6353], ["O", 0.1479, 0.5435, 0.8504], ["O", 0.1526, 0.8224, 0.9657], ["O", 0.983, 0.4756, 0.6073], ["O", 0.7933, 0.0873, 0.8166], ["O", 0.9133, 0.6324, 0.8927], ["Ca", 0.5967, 0.3228, 0.8219], ["Si", 0.4949, 0.0157, 0.648], ["Ca", 0.6636, 0.3033, 0.6987], ["O", 0.6784, 0.3401, 0.9658], ["O", 0.171, 0.8461, 0.611], ["O", 0.8444, 0.8511, 0.9195], ["Ca", 0.333, 0.8715, 0.7001]]}, "definitions": "The barrier for holes is the channel's valence edge less the insulator's, and that for electrons is the insulator's conduction edge less the channel's. By our own rule, the glass's valence edge passes over one filled level for every 20 anions, which in oxides usually puts it 0.2 to 0.7 eV under the highest, and with nitrogen can put it further. Its conduction edge passes over up to as many empty levels that are spread over fewer than ten atoms.", "run_times": ["r²SCAN and HSE06 on the channel's crystal (8 atoms): 8 s on 16 vCPUs (Intel Xeon).", "melt, quench and vibrations of the glass with PET-MAD, 6 runs (115 atoms): 1,193 to 2,113 s each on 4 vCPUs (Intel Xeon).", "r²SCAN relaxation of the glass in the DFT code, 6 runs (115 atoms): 186 to 749 s each on 16 vCPUs (AMD EPYC).", "levels of the glass in the DFT code, once with HSE06 and twice with dielectric-dependent PBE0, 6 runs (115 atoms): 310 to 515 s each on 16 vCPUs (AMD EPYC).", "melt and quench of the insulator on the channel with PET-MAD, 10 runs (286 atoms): 1,380 to 2,929 s each on 16 vCPUs (AMD EPYC).", "r²SCAN relaxation of the stack in the DFT code, 10 runs (382 atoms): 188 to 644 s each on 16 vCPUs (AMD EPYC, Intel Xeon)."]}